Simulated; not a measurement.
{"formula": "CsNbO3", "space_group": "P2_1/c", "property": "spin–orbit splittings at the band edges", "method": {"name": "r²SCAN with spin–orbit coupling", "program": "dft", "known_error": "In our tests on 11 semiconductors with no atom heavier than tellurium, r²SCAN's split-off energies were typically 5% under the measured ones (in Carrier and Wei, arXiv:cond-mat/0403409), while its gaps are usually too narrow, and its spin splittings have had only one test against measurement (Sakano et al., arXiv:1205.3005)."}, "notes": ["The bands, and so the gap, were made self-consistent with spin–orbit coupling, with no atom moved.", "The crystal has an inversion, which with time reversal keeps every level twofold, so no band's spins are split.", "Coordinates of k are in the reciprocal axes of the conventional cell.", "The remaining notes are on the crystal's structure and ground state.", "In a wide-gap oxide of Ti, V, Nb, Ta, Mo or W, the gap in r²SCAN is typically 0 to 15% below the measured edge of absorption, by our tests."], "structure": {"cell": {"a": 5.13, "b": 16.032, "c": 9.248, "beta": 93.16}, "sites": [["Cs", "4e", 0.0944, 0.2419, 0.2066], ["Cs", "4e", 0.3845, 0.6067, 0.0123], ["Nb", "4e", 0.0288, 0.5018, 0.3151], ["Nb", "4e", 0.4608, 0.6042, 0.5528], ["O", "4e", 0.108, 0.0442, 0.3504], ["O", "4e", 0.1712, 0.608, 0.6739], ["O", "4e", 0.2492, 0.0354, 0.0403], ["O", "4e", 0.2491, 0.5998, 0.3696], ["O", "4e", 0.3223, 0.0648, 0.766], ["O", "4e", 0.4392, 0.2109, 0.9563]], "relaxed_in": "r²SCAN", "starting_structure": "a measured one from the Crystallography Open Database"}, "values": {"r²SCAN_gap_without_the_coupling_eV": 4.0, "r²SCAN_gap_with_the_coupling_eV": 3.99, "valence_top_at": "zone-boundary point k = (0, 0.5, 0.5)", "conduction_bottom_at": "Γ", "valence_spin_splitting_meV": 0, "valence_spin_splitting_coefficient_α_eV_Å": 0, "conduction_spin_splitting_meV": 0, "conduction_spin_splitting_coefficient_α_eV_Å": 0}, "ground_state": {"method": "r²SCAN", "program": "dft", "energy_above_hull_meV_per_atom": 0, "magnetic_order": "none"}, "notes_on_the_results": {"notes": ["Without the coupling, neither edge is a threefold level that lies clear of the other bands, so no split-off energy is given."]}, "run_times": {"this_property": ["r²SCAN+SOC single point with band energies (40 atoms, 12 k-points, with a search for the band edges over many further k-points): 45 s on 16 vCPUs (AMD EPYC)."]}}